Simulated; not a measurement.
{"formula": "BaPtAu11", "space_group": "C2/m", "property": "plasma frequency and Fermi velocity", "method": {"name": "r²SCAN", "program": "The DFT code and BoltzTraP2 26.3.1", "known_error": "In our tests on 28 metals, its plasma frequencies missed the measured ones by 13% in the median and were mostly too high, most of all in the magnets Fe and FeSn, at 1.7 and 2.6 times the measured."}, "notes": ["BoltzTraP2 interpolated the bands from 1759 irreducible k-points. The sums over the Fermi surface are at 300 K, without spin–orbit coupling. The plasma frequency is Drude's, unscreened. All electrons are taken to have one mean free path λ, which isn't calculated. Correlations that make electrons heavier are left out."], "values": {"plasma_frequency_eV": 4.55, "rms_fermi_velocity_1e5_m_per_s": 7.53, "resistivity_times_mean_free_path_1e-16_ohm_m2": 19.2, "lowest_plasma_frequency_eV": 3.54, "highest_plasma_frequency_eV": 5.01, "resistivity_times_mean_free_path_along_best_axis_1e-16_ohm_m2": 16.4, "resistivity_times_mean_free_path_along_worst_axis_1e-16_ohm_m2": 28.2}, "structure": {"cell": {"a": 5.713, "b": 13.273, "c": 7.206, "beta": 111.62}, "sites": [["Ba", "2a", 0, 0, 0], ["Pt", "2c", 0, 0, 0.5], ["Au", "2d", 0, 0.5, 0.5], ["Au", "4e", 0.25, 0.25, 0], ["Au", "8j", 0.109, 0.3902, 0.2212], ["Au", "8j", 0.1486, 0.1751, 0.3534]], "relaxed_in": "r²SCAN", "starting_structure": "a calculated one from the Alexandria database"}, "ground_state": {"method": "r²SCAN", "program": "dft", "energy_above_hull_meV_per_atom": 13, "magnetic_order": "none"}, "notes_on_the_results": {"notes": ["The plasma frequency is 5.01 eV at 7° from the normal to the ab plane, 4.94 along b and 3.54 at 7° from a, with a root mean square of 4.55. On their own k-mesh, these sums have 0.27 states per eV and atom at the Fermi level.", "The resistivity times λ is 16.4 × 10⁻¹⁶ Ω m² at 7° from the normal to the ab plane, 16.7 along b and 28.2 at 7° from a, with a harmonic mean of 19.2."]}, "run_times": {"this_property": ["r²SCAN single point with band energies, 9 runs (13 atoms, 240 k-points): from 23 s (bands at 114 k-points) to 50 s (bands at 320 k-points) on 16 vCPUs (AMD EPYC), summing to 6.1 min.", "BoltzTraP2, band interpolation and Boltzmann transport, 4 runs (13 atoms, 5 bands): from 7 s (114 irreducible k-points) to 17 s (1,759 irreducible k-points) on 4 vCPUs (Intel Xeon), summing to 39 s.", "Together these used 1.7 vCPU-hours."]}}